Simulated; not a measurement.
{"formula": "MgSe2", "space_group": "Pnnm", "property": "refractive index and optical absorption", "method": {"name": "r²SCAN by independent particles, moved to HSE06's gap, without excitons, local fields, phonons or spin–orbit coupling", "program": "dft", "known_error": "In our tests on 54 crystals with direct gaps over 1.2 eV, it missed the refractive index measured below the gap by 3% on average, while Abbe numbers were about a quarter too high, and absorption near the edge was often only half the measured."}, "notes": ["Local fields, which are strong in a molecule or a molecular ion, would lower the index most along its bonds, and can halve the birefringence.", "The onsets share the error of HSE06's gap. In our tests on 150 semiconductors to which it gave 1 to 4 eV, HSE06 missed the measured gap by 0.3 eV on average, and was up to about 1 eV too narrow in ionic ones.", "Coordinates of k are in the reciprocal axes of the conventional cell.", "The remaining notes are on the crystal's structure and ground state.", "The gap in r²SCAN is typically 20 to 30% too narrow, by our tests."], "caution": "The crystal's structure or ground state is in some doubt; see the notes after the results.", "values": {"refractive_index_at_long_wavelengths": 2.49, "electronic_permittivity": 6.21, "refractive_index_at_589_nm": 2.72, "refractive_index_at_589_nm_by_polarisation": {"along a": 3.03, "along b": 2.65, "along c": 2.45}, "birefringence_at_long_wavelengths": 0.477, "birefringence_at_589_nm": 0.572, "abbe_number": null, "onset_of_direct_absorption_at_1_per_μm_eV": 2.37, "onset_above_band_gap_eV": 0.35, "onset_of_direct_absorption_at_10_per_μm_eV": 2.94, "direct_absorption_at_589_nm_per_μm": 0, "efficiency_of_an_ideal_solar_cell_0.5_μm_thick_by_direct_absorption_percent": 13.9}, "structure": {"cell": {"a": 5.25, "b": 6.49, "c": 4.089}, "sites": [["Mg", "2a", 0, 0, 0], ["Se", "4g", 0.1816, 0.3906, 0]], "relaxed_in": "r²SCAN", "starting_structure": "a calculated one from the Alexandria database"}, "ground_state": {"method": "r²SCAN", "program": "dft", "energy_above_hull_meV_per_atom": 40, "magnetic_order": "none"}, "notes_on_the_results": {"notes": ["Every transition is moved up by 0.57 eV, which makes the least direct gap 2.18 eV, as in HSE06. The band gap in HSE06 is 2.01 eV, and without phonons nothing is absorbed between the two.", "The transition across r²SCAN's least direct gap, at a point near k = (0, 0.4, 0), is weak: its Kane energy 2|p|²/m is 0.25 eV, as a mean over polarisations (0.00 along a, 0.00 along b and 0.75 along c). That is summed over the 2 transitions within about 0.03 eV of the lowest. The first transition at that point whose mean Kane energy is 1 eV or more lies 2.20 eV higher.", "Some polarisation reaches 1 per μm at 2.22 eV, and at 2.67 eV all of them do, a spread of 0.45 eV. By axis, it is first reached at 2.43 eV along a, 2.67 eV along b and 2.22 eV along c.", "Up to 9 eV, the mean ε₂, smoothed by 0.1 eV, has peaks of 9.8 at 6.7 eV and 9.8 at 7.6 eV.", "The mean index rises by 0.2099 from 656 to 486 nm, for an Abbe number of 8.2, which doesn't count, since the crystal absorbs at or near those wavelengths.", "Sunlight (AM1.5G) offers 14.3 mA/cm² above the band gap of 2.01 eV, of which a film 500 nm thick on a mirror, with no reflection at its front, absorbs 8.9 by direct transitions. With only the radiative loss of a perfect absorber with that gap, a film's efficiency would be 13.9%.", "The remaining notes are on the crystal's structure and ground state.", "The crystal lies 40 meV per atom above another structure of this formula, one from the Materials Project in space group Pa-3."]}, "run_times": {"this_property": ["HSE06 single point with band energies (6 atoms, 128 k-points, bands at 8 k-points): 21 s on 16 vCPUs (AMD EPYC).", "r²SCAN single point with independent-particle optics (6 atoms, 120 k-points, 60-point k-mesh for the optics, 69 bands, k·p interpolation between the k-points): 26 s on 4 vCPUs (AMD EPYC).", "r²SCAN single point with independent-particle optics (6 atoms, 120 k-points, 1 k-point for the optics, 11 empty bands): 6 s on 4 vCPUs (AMD EPYC).", "Together these used 7.7 vCPU-minutes."]}}